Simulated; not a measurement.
{"formula": "Zr6Ir2N", "space_group": "P2_1/c", "property": "plasma frequency and Fermi velocity", "method": {"name": "r²SCAN", "program": "The DFT code and BoltzTraP2 26.3.1", "known_error": "In our tests on 28 metals, its plasma frequencies missed the measured ones by 13% in the median and were mostly too high, most of all in the magnets Fe and FeSn, at 1.7 and 2.6 times the measured."}, "notes": ["BoltzTraP2 interpolated the bands from 3382 irreducible k-points. The sums over the Fermi surface are at 300 K, without spin–orbit coupling. The plasma frequency is Drude's, unscreened. All electrons are taken to have one mean free path λ, which isn't calculated. Correlations that make electrons heavier are left out."], "structure": {"cell": {"a": 5.995, "b": 6.459, "c": 10.691, "beta": 122.22}, "sites": [["Zr", "4e", 0.119, 0.0226, 0.242], ["Zr", "4e", 0.2373, 0.6926, 0.0559], ["Zr", "4e", 0.3635, 0.1846, 0.0574], ["Ir", "4e", 0.3083, 0.0987, 0.7567], ["N", "2a", 0, 0, 0]], "relaxed_in": "r²SCAN", "starting_structure": "a calculated one from the Alexandria database"}, "values": {"plasma_frequency_eV": 1.7, "rms_fermi_velocity_1e5_m_per_s": 1.72, "resistivity_times_mean_free_path_1e-16_ohm_m2": 32.0, "lowest_plasma_frequency_eV": 1.53, "highest_plasma_frequency_eV": 1.92, "resistivity_times_mean_free_path_along_best_axis_1e-16_ohm_m2": 26.4, "resistivity_times_mean_free_path_along_worst_axis_1e-16_ohm_m2": 38.2}, "ground_state": {"method": "r²SCAN", "program": "dft", "energy_above_hull_meV_per_atom": 70, "magnetic_order": "none"}, "notes_on_the_results": {"notes": ["The plasma frequency is 1.92 eV along b, 1.62 at 22° from the normal to the bc plane and 1.53 at 2° from [10−1], with a root mean square of 1.70. On their own k-mesh, these sums have 0.72 states per eV and atom at the Fermi level.", "The resistivity times λ is 26.4 × 10⁻¹⁶ Ω m² along b, 33.6 at 19° from the normal to the bc plane and 38.2 at 19° from c, with a harmonic mean of 32.0."]}, "run_times": {"this_property": ["r²SCAN single point with band energies, 13 runs (18 atoms, 126 k-points): from 21 s (bands at 72 k-points) to 2.7 min (bands at 845 k-points) on 16 vCPUs (Intel Xeon), summing to 19 min.", "BoltzTraP2, band interpolation and Boltzmann transport, 4 runs (18 atoms, 11 bands): from 3 s (72 irreducible k-points) to 8 s (1,240 irreducible k-points) on 4 vCPUs (AMD EPYC), summing to 18 s.", "BoltzTraP2, band interpolation and Boltzmann transport (18 atoms, 11 bands, 3,382 irreducible k-points): 24 s on 32 vCPUs (AMD EPYC).", "Together these used 5.3 vCPU-hours."]}}